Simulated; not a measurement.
{"formula": "Na2BiCrF8", "space_group": "Cmmm", "property": "Bader charges", "method": {"name": "r²SCAN+U (U = 1 eV on Cr), with Bader's analysis of the density", "program": "our DFT code", "known_error": "In our tests on over 100 crystals, our DFT code's and VASP's mean charges of an element differed by 0.01 e in the median, and by about 0.3 e at most, in perchlorates, where our DFT code's match a calculation with all the electrons."}, "notes": ["A Bader charge is not an oxidation state: in a salt it's usually smaller, and in an alloy it also counts how the atoms share the space.", "Our own script averages the atoms' charges, and gives any maximum of the density on a bond between two like atoms of a non-metal or metalloid to those atoms.", "The values leave out spin–orbit coupling.", "The remaining notes are on the crystal's structure and ground state.", "In our tests on five chlorides and bromides, the gap in r²SCAN with a U was up to 1.5 eV too narrow. We have tested no fluoride, whose gap may be several eV too narrow.", "With spin–orbit coupling a gap in r²SCAN+U is usually too narrow, so it needn't be nearer the real one than the gap without.", "r²SCAN+U can choose the wrong magnetic order, or give one to a crystal that really has none."], "caution": "The crystal's structure or ground state is in some doubt; see the notes after the results.", "structure": {"cell": {"a": 7.08, "b": 7.157, "c": 6.775}, "sites": [["Na", "4k", 0, 0, 0.2703], ["Bi", "2b", 0.5, 0, 0], ["Cr", "2c", 0.5, 0, 0.5], ["F", "4g", 0.1899, 0, 0], ["F", "4h", 0.2339, 0, 0.5], ["F", "8n", 0, 0.3187, 0.2854]], "relaxed_in": "r²SCAN+U (U = 1 eV on Cr)", "starting_structure": "a calculated one from the Alexandria database"}, "values": {"mean_charges_e": {"Na": 0.91, "Bi": 2.26, "Cr": 2.06, "F": -0.77}, "mean_basin_volumes_Å3": {"Na": 8.0, "Bi": 18.4, "Cr": 7.6, "F": 16.2}}, "ground_state": {"method": "r²SCAN+U", "program": "our DFT code", "energy_above_hull_meV_per_atom": 72, "magnetic_order": "ferromagnetic", "kind_of_order_is_decided_in_this_method": false}, "notes_on_the_results": {"notes": ["The remaining notes are on the crystal's structure and ground state.", "The magnetic order is undecided, since the lowest states are too close to rank with confidence.", "The gap depends on the order: in r²SCAN+U and on the same k-points, another state, with opposed spins and no net moment, has a gap that is 0.16 eV wider."]}, "run_times": {"this_property": ["Our DFT code, r²SCAN+U single point with Bader charges (12 atoms, 256 k-points, spin-polarised): 11 s on 16 vCPUs (Intel Xeon)."]}}